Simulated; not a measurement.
{"material": "Fm-3m ScS(100) on P6₃/mmc Cr₂AlC(0001)", "family": "joints between two conductors", "design": {"substrate": "Cr2AlC", "film": "ScS", "fit": 1}, "method": "One abrupt interface between two stoichiometric slabs in vacuum, at 0 K, with the film strained to the substrate. Indices are on the axes of each space group's standard setting. Each crystal was relaxed beforehand in r²SCAN+rVV10 in VASP. The learned potential PET-MAD ranked its faces and endings, and with D3 chose the arrangement, and but for magnetic metals and some other magnets set the film's thinning and inner displacements and each slab's far face, which DFT holds as they are. r²SCAN+rVV10 in our DFT code (PAW, 480 eV, dipole correction) relaxed up to 6 Å on each side of the interface, and the same atoms of each slab alone, for up to three pairs of endings. The values are those of the pair with the highest work of separation less the cost of its two cuts, which is the potential's less what the bare slabs gain in DFT.", "check_against_measurements": {"summary": "The works were compared with published values for 30 pairs. The 6 pairs of solid elements, whose values rest on estimated surface energies, were 0.27 J/m² off (root mean square), but the 24 of a metal on a carbide, nitride or boride, mostly measured as liquid drops and then raised by 28% (the median by which the solid metals' calculated surface energies exceed their liquids' measured surface tensions), were 1.3 J/m² too high on average, and their differences hardly beat predicting none (1.15 against 1.26 J/m²). The work functions of 41 faces, nearly all of elements, were 0.31 eV off, and 0.11 eV too low on average. Works between other compounds, and the distance, are unchecked. About a fifth of the library was added after this comparison: most of its magnets, ordered alloys and semimetals, every crystal of over 24 atoms, and those with Pr, Nd or a noble gas.", "properties": {"work of separation": {"bar": "missed, with an error in a change of 1.18 J/m², against a bar of 0.45 and 1.44 for predicting no change", "least_change_taken_as_resolved": "1.45 J/m²"}, "contact potential": {"bar": "missed, with an error in a change of 0.41 eV, against a bar of 0.30 and 0.82 for predicting no change", "least_change_taken_as_resolved": "0.45 eV"}}}, "warnings": ["Cr₂AlC is taken to have no magnetic order, and so has no spin here, whether or not r²SCAN would give it a moment.", "Nothing tests how far the two crystals would react in time, or whether this interface could be grown. Other faces, endings or oxygen contents can give very different values."], "substrate": {"formula": "Cr2AlC", "space_group": "P6_3/mmc", "lattice_lengths_A": [2.824, 2.824, 12.603], "face": "(0001)", "cells_in_the_ending": 1, "outer_planes_before_relaxing": "Cr, C at 1.1 Å, Cr at 2.1 Å", "on_the_relaxed_bare_face": "each element's outermost atom lies at a depth of 0.0 Å for Cr, 1.0 Å for C and 4.2 Å for Al", "bare_work_function_eV": 4.72}, "film": {"formula": "ScS", "space_group": "Fm-3m", "lattice_lengths_A": [5.205, 5.205, 5.205], "face": "(100)", "cells_in_the_ending": 1, "outer_planes_before_relaxing": "ScS, ScS at 2.6 Å", "on_the_relaxed_bare_face": "each element's outermost atom lies at a depth of 0.0 Å for S and 0.4 Å for Sc", "note": "The lattice lengths are the unstrained crystal's, and the bare levels the strained film's.", "bare_work_function_eV": 2.82}, "fit": "8 cells of ScS(100) on 15 of Cr₂AlC(0001), with [010] along [7-5-20], in 103.6 Å² and 200 atoms; the film is strained by −0.3% and −4.1% in the plane and +0.7% along its normal", "values": {"work_of_separation_J_per_m2": 2.59, "shortest_distance_across_A": 2.31, "contact_potential_eV": -1.91}, "standard_errors": {}, "definitions": {"work_of_separation_J_per_m2": "The energy to part the interface into two relaxed slabs, with the film still strained.", "shortest_distance_across_A": "The shortest distance between an atom of the substrate and one of the film.", "contact_potential_eV": "The film's work function less the substrate's, on the bare faces that join."}, "search": ["the learned potential PET-MAD, with D3's dispersion, relaxed 32 placings of 2 pairs of endings, and has a work of separation of 2.55 J/m² for this one", "Cr₂AlC ends, before relaxing and in one cell of its face, in Cr, C at 1.1 Å, Cr at 2.1 Å", "ScS ends, before relaxing and in one cell of its face, in ScS, ScS at 2.6 Å"], "other_endings": ["in the same DFT with Cr₂AlC ending in Al, Cr at 2.1 Å, which ranks 1.20 J/m² behind: contact potential −1.68 eV and work of separation 1.37 J/m², with a bare work function of 4.50 eV for Cr₂AlC and Sc–Al nearest across (its joined cell's furthest atom, of Sc, moved 0.71 Å)"], "bonding": "shortest distance across 2.31 Å (S–Cr, the film's atom first); contacts within 1.17 times their covalent radii and 0.7 Å of both atoms' shortest: S–Cr 14.5 per nm² at 2.31–2.56 Å, Sc–Cr 13.5 per nm² at 2.65–3.04 Å", "structure": {"cell_A": [[-2.824, 9.783, 0.0], [-9.885, -2.446, 0.0], [0.0, 0.0, 38.4]], "symbols": "Al Cr C Cr Al Cr C Cr Al Cr C Cr Al Cr C Cr Al Cr C Cr Al Cr C Cr Al Cr C Cr Al Cr C Cr Al Cr C Cr Al Cr C Cr Al Cr C Cr Al Cr C Cr Al Cr C Cr Al Cr C Cr Al Cr C Cr Al Cr C Cr Al Cr C Cr Al Cr C Cr Al Cr C Cr Al Cr C Cr Al Cr C Cr Al Cr C Cr Al Cr C Cr Al Cr C Cr Al Cr C Cr Al Cr C Cr Al Cr C Cr Al Cr C Cr Al Cr C Cr Al Cr C Cr Sc S Sc S Sc S Sc S Sc S Sc S Sc S Sc S Sc S Sc S Sc S Sc S Sc S Sc S Sc S Sc S Sc S Sc S Sc S Sc S Sc S Sc S Sc S Sc S Sc S Sc S Sc S Sc S Sc S Sc S Sc S Sc S Sc S Sc S Sc S Sc S Sc S Sc S Sc S Sc S", "substrate_atoms": 120, "positions_from_the_learned_potential_A": [[-8.48, 1.64, 7.45], [-7.06, 0.82, 9.63], [-8.47, 0.0, 10.69], [-8.47, 1.63, 11.77], [-7.06, 0.81, 13.86], [-8.54, 1.65, 15.91], [-8.45, 0.02, 16.96], [-7.08, 0.9, 18.0], [-9.89, 4.08, 7.45], [-8.47, 3.26, 9.63], [-9.88, 2.45, 10.69], [-9.88, 4.08, 11.77], [-8.5, 3.27, 13.85], [-9.89, 4.08, 16.04], [-9.9, 2.43, 17.1], [-8.41, 3.22, 18.08], [-11.3, 6.53, 7.45], [-9.88, 5.71, 9.63], [-11.3, 4.9, 10.69], [-11.3, 6.52, 11.77], [-9.88, 5.7, 13.88], [-11.26, 6.5, 15.99], [-11.3, 4.89, 17.11], [-9.89, 5.7, 18.22], [-5.65, 1.64, 7.45], [-4.24, 0.82, 9.63], [-5.65, 0.0, 10.69], [-5.65, 1.63, 11.77], [-4.23, 0.81, 13.86], [-5.61, 1.6, 15.94], [-5.65, 0.0, 17.07], [-4.25, 0.82, 18.21], [-7.07, 4.08, 7.45], [-5.65, 3.26, 9.63], [-7.06, 2.45, 10.69], [-7.06, 4.08, 11.77], [-5.65, 3.26, 13.86], [-7.12, 4.12, 15.91], [-7.08, 2.46, 16.87], [-5.72, 3.23, 17.99], [-8.48, 6.53, 7.45], [-7.06, 5.71, 9.63], [-8.47, 4.9, 10.69], [-8.47, 6.52, 11.77], [-7.08, 5.72, 13.85], [-8.48, 6.53, 16.02], [-8.48, 4.91, 17.11], [-6.97, 5.72, 18.09], [-7.07, -0.81, 7.45], [-8.47, 8.16, 9.63], [-9.88, 7.34, 10.69], [-7.06, -0.81, 11.77], [-8.47, 8.15, 13.87], [-7.03, -0.84, 15.97], [-9.89, 7.34, 17.11], [-8.47, 8.16, 18.16], [-2.83, 1.64, 7.45], [-1.41, 0.82, 9.63], [-2.82, 0.0, 10.69], [-2.82, 1.63, 11.77], [-1.42, 0.82, 13.86], [-2.84, 1.63, 15.99], [-2.84, 0.01, 17.05], [-1.38, 0.73, 18.04], [-4.24, 4.08, 7.45], [-2.82, 3.26, 9.63], [-4.24, 2.45, 10.69], [-4.24, 4.08, 11.77], [-2.82, 3.26, 13.87], [-4.2, 4.06, 15.97], [-4.24, 2.44, 17.07], [-2.83, 3.25, 18.17], [-5.65, 6.53, 7.45], [-4.24, 5.71, 9.63], [-5.65, 4.9, 10.69], [-5.65, 6.52, 11.77], [-4.23, 5.71, 13.87], [-5.66, 6.53, 15.92], [-5.66, 4.86, 16.95], [-4.32, 5.68, 18.08], [-4.24, -0.81, 7.45], [-5.65, 8.16, 9.63], [-7.06, 7.34, 10.69], [-4.24, -0.81, 11.77], [-5.66, 8.16, 13.86], [-4.24, -0.81, 15.99], [-7.05, 7.35, 17.07], [-5.57, 8.17, 18.04], [-9.89, -0.81, 7.45], [-8.47, -1.63, 9.63], [-9.88, -2.44, 10.69], [-9.88, -0.81, 11.77], [-8.47, -1.64, 13.87], [-9.9, -0.81, 15.93], [-12.68, 7.34, 16.98], [-8.5, -1.56, 18.09], [-1.42, 4.08, 7.45], [-9.88, 0.82, 9.63], [-1.41, 2.45, 10.69], [-1.41, 4.08, 11.77], [-9.91, 0.82, 13.85], [-1.43, 4.07, 16.02], [-1.43, 2.43, 17.07], [-9.86, 0.72, 18.09], [-2.83, 6.53, 7.45], [-11.3, 3.26, 9.63], [-2.82, 4.9, 10.69], [-2.82, 6.52, 11.77], [-11.29, 3.26, 13.88], [-2.79, 6.5, 15.99], [-2.83, 4.89, 17.11], [-11.3, 3.27, 18.19], [-4.24, 8.97, 7.45], [-2.82, 8.16, 9.63], [-4.24, 7.34, 10.69], [-4.24, 8.97, 11.77], [-2.81, 8.14, 13.87], [-4.23, 8.96, 15.91], [-4.22, 7.3, 16.98], [-2.88, 8.18, 18.09], [-5.0, 3.23, 30.6], [-2.53, 3.84, 30.95], [-2.53, 3.84, 28.24], [-5.0, 3.22, 28.13], [-5.0, 3.23, 25.58], [-2.53, 3.84, 25.58], [-2.5, 3.87, 22.93], [-4.99, 3.24, 23.02], [-4.86, 3.24, 20.49], [-2.47, 3.94, 20.37], [-6.41, 8.12, 30.6], [-3.94, 8.73, 30.95], [-3.94, 8.73, 28.24], [-6.41, 8.12, 28.13], [-6.41, 8.12, 25.58], [-3.94, 8.73, 25.58], [-3.97, 8.75, 22.76], [-6.42, 8.1, 23.03], [-6.55, 8.1, 20.5], [-4.12, 8.83, 20.0], [-1.82, 1.39, 30.6], [-9.24, -0.44, 30.95], [-9.23, -0.44, 28.24], [-1.82, 1.39, 28.13], [-1.82, 1.4, 25.58], [-9.23, -0.44, 25.58], [-9.24, -0.45, 22.81], [-1.81, 1.4, 23.03], [-1.89, 1.51, 20.51], [-9.25, -0.44, 20.12], [-9.94, 2.0, 30.6], [-7.47, 2.61, 30.95], [-7.47, 2.61, 28.24], [-9.94, 2.0, 28.13], [-9.94, 2.01, 25.58], [-7.47, 2.62, 25.58], [-7.43, 2.59, 22.78], [-9.91, 2.01, 23.02], [-9.86, 2.04, 20.49], [-7.31, 2.52, 20.05], [-3.23, 6.28, 30.6], [-10.65, 4.45, 30.95], [-10.65, 4.45, 28.24], [-3.23, 6.28, 28.13], [-3.23, 6.29, 25.58], [-10.65, 4.45, 25.58], [-10.64, 4.45, 22.83], [-3.24, 6.31, 23.02], [-3.22, 6.39, 20.48], [-10.63, 4.45, 20.2], [-11.35, 6.89, 30.6], [-8.88, 7.51, 30.95], [-8.88, 7.5, 28.24], [-11.35, 6.89, 28.13], [-11.35, 6.9, 25.58], [-8.88, 7.51, 25.58], [-8.9, 7.47, 22.89], [-11.38, 6.89, 23.02], [-11.46, 6.86, 20.48], [-8.94, 7.39, 20.31], [-6.77, 0.17, 30.6], [-4.29, 0.78, 30.95], [-4.29, 0.78, 28.24], [-6.76, 0.17, 28.13], [-6.76, 0.17, 25.58], [-4.29, 0.78, 25.58], [-4.29, 0.78, 23.02], [-6.77, 0.15, 23.02], [-6.72, 0.03, 20.48], [-4.3, 0.78, 20.51], [-8.18, 5.06, 30.6], [-5.71, 5.67, 30.95], [-5.7, 5.67, 28.24], [-8.18, 5.06, 28.13], [-8.17, 5.06, 25.58], [-5.7, 5.68, 25.58], [-5.7, 5.67, 22.79], [-8.16, 5.03, 23.02], [-8.15, 4.97, 20.49], [-5.68, 5.68, 20.12]], "relaxed_positions_A": [[-8.48, 1.64, 7.45], [-7.06, 0.82, 9.63], [-8.47, 0.0, 10.69], [-8.47, 1.63, 11.77], [-7.05, 0.81, 13.84], [-8.52, 1.64, 15.87], [-8.46, 0.02, 16.94], [-7.08, 0.9, 17.98], [-9.89, 4.08, 7.45], [-8.47, 3.26, 9.63], [-9.88, 2.45, 10.69], [-9.88, 4.08, 11.77], [-8.49, 3.27, 13.83], [-9.9, 4.08, 15.96], [-9.89, 2.44, 17.03], [-8.43, 3.24, 18.01], [-11.3, 6.53, 7.45], [-9.88, 5.71, 9.63], [-11.3, 4.9, 10.69], [-11.3, 6.52, 11.77], [-9.88, 5.71, 13.86], [-11.27, 6.52, 15.95], [-11.3, 4.89, 17.03], [-9.9, 5.68, 18.11], [-5.65, 1.64, 7.45], [-4.24, 0.82, 9.63], [-5.65, 0.0, 10.69], [-5.65, 1.63, 11.77], [-4.23, 0.81, 13.85], [-5.62, 1.61, 15.93], [-5.65, 0.0, 17.07], [-4.26, 0.83, 18.16], [-7.07, 4.08, 7.45], [-5.65, 3.26, 9.63], [-7.06, 2.45, 10.69], [-7.06, 4.08, 11.77], [-5.64, 3.26, 13.84], [-7.1, 4.11, 15.87], [-7.09, 2.46, 16.85], [-5.74, 3.24, 17.98], [-8.48, 6.53, 7.45], [-7.06, 5.71, 9.63], [-8.47, 4.9, 10.69], [-8.47, 6.52, 11.77], [-7.07, 5.73, 13.84], [-8.48, 6.54, 15.98], [-8.47, 4.9, 17.03], [-6.99, 5.72, 18.03], [-7.07, -0.81, 7.45], [-8.47, 8.16, 9.63], [-9.88, 7.34, 10.69], [-7.06, -0.81, 11.77], [-8.47, 8.15, 13.86], [-7.04, -0.82, 15.94], [-9.89, 7.34, 17.07], [-8.49, 8.15, 18.12], [-2.83, 1.64, 7.45], [-1.41, 0.82, 9.63], [-2.82, 0.0, 10.69], [-2.82, 1.63, 11.77], [-1.42, 0.82, 13.85], [-2.84, 1.64, 15.98], [-2.84, 0.01, 17.03], [-1.38, 0.75, 18.01], [-4.24, 4.08, 7.45], [-2.82, 3.26, 9.63], [-4.24, 2.45, 10.69], [-4.24, 4.08, 11.77], [-2.82, 3.26, 13.86], [-4.22, 4.06, 15.94], [-4.24, 2.45, 17.07], [-2.83, 3.28, 18.13], [-5.65, 6.53, 7.45], [-4.24, 5.71, 9.63], [-5.65, 4.9, 10.69], [-5.65, 6.52, 11.77], [-4.23, 5.71, 13.85], [-5.66, 6.53, 15.9], [-5.67, 4.87, 16.93], [-4.31, 5.69, 18.03], [-4.24, -0.81, 7.45], [-5.65, 8.16, 9.63], [-7.06, 7.34, 10.69], [-4.24, -0.81, 11.77], [-5.66, 8.16, 13.85], [-4.25, -0.81, 15.98], [-7.05, 7.35, 17.04], [-5.57, 8.16, 18.01], [-9.89, -0.81, 7.45], [-8.47, -1.63, 9.63], [-9.88, -2.44, 10.69], [-9.88, -0.81, 11.77], [-8.47, -1.63, 13.85], [-9.9, -0.81, 15.9], [-12.69, 7.34, 16.95], [-8.5, -1.56, 18.03], [-1.42, 4.08, 7.45], [-9.88, 0.82, 9.63], [-1.41, 2.45, 10.69], [-1.41, 4.08, 11.77], [-9.91, 0.82, 13.84], [-1.43, 4.07, 15.98], [-1.42, 2.43, 17.04], [-9.86, 0.75, 18.03], [-2.83, 6.53, 7.45], [-11.3, 3.26, 9.63], [-2.82, 4.9, 10.69], [-2.82, 6.52, 11.77], [-11.29, 3.26, 13.86], [-2.81, 6.5, 15.95], [-2.83, 4.9, 17.07], [-11.28, 3.29, 18.11], [-4.24, 8.97, 7.45], [-2.82, 8.16, 9.63], [-4.24, 7.34, 10.69], [-4.24, 8.97, 11.77], [-2.81, 8.15, 13.85], [-4.23, 8.97, 15.88], [-4.22, 7.32, 16.95], [-2.86, 8.18, 18.03], [-4.98, 3.25, 30.6], [-2.51, 3.87, 30.95], [-2.51, 3.86, 28.24], [-4.98, 3.25, 28.13], [-4.98, 3.26, 25.58], [-2.51, 3.87, 25.58], [-2.49, 3.91, 22.88], [-4.98, 3.28, 23.02], [-4.84, 3.29, 20.49], [-2.44, 3.95, 20.32], [-6.4, 8.15, 30.6], [-3.93, 8.76, 30.95], [-3.92, 8.76, 28.24], [-6.4, 8.14, 28.13], [-6.39, 8.15, 25.58], [-3.92, 8.76, 25.58], [-3.94, 8.77, 22.67], [-6.39, 8.14, 23.02], [-6.51, 8.14, 20.49], [-4.1, 8.87, 19.9], [-1.81, 1.42, 30.6], [-9.22, -0.41, 30.95], [-9.22, -0.42, 28.24], [-1.81, 1.42, 28.13], [-1.8, 1.42, 25.58], [-9.22, -0.41, 25.58], [-9.22, -0.41, 22.7], [-1.79, 1.43, 23.02], [-1.86, 1.53, 20.5], [-9.23, -0.42, 20.06], [-9.93, 2.03, 30.6], [-7.46, 2.64, 30.95], [-7.45, 2.64, 28.24], [-9.93, 2.03, 28.13], [-9.92, 2.04, 25.58], [-7.45, 2.65, 25.58], [-7.43, 2.63, 22.69], [-9.89, 2.03, 23.02], [-9.84, 2.07, 20.49], [-7.25, 2.53, 19.93], [-3.22, 6.31, 30.6], [-10.63, 4.48, 30.95], [-10.63, 4.48, 28.24], [-3.22, 6.31, 28.13], [-3.22, 6.32, 25.58], [-10.63, 4.48, 25.58], [-10.62, 4.48, 22.74], [-3.23, 6.35, 23.01], [-3.19, 6.4, 20.46], [-10.59, 4.47, 20.08], [-11.34, 6.92, 30.6], [-8.87, 7.53, 30.95], [-8.87, 7.53, 28.24], [-11.34, 6.92, 28.13], [-11.34, 6.93, 25.58], [-8.86, 7.54, 25.58], [-8.89, 7.5, 22.86], [-11.37, 6.92, 23.01], [-11.4, 6.88, 20.46], [-8.89, 7.44, 20.3], [-6.75, 0.2, 30.6], [-4.28, 0.81, 30.95], [-4.28, 0.81, 28.24], [-6.75, 0.2, 28.13], [-6.75, 0.2, 25.58], [-4.28, 0.81, 25.58], [-4.29, 0.82, 22.99], [-6.76, 0.19, 23.02], [-6.71, 0.06, 20.49], [-4.3, 0.82, 20.47], [-8.16, 5.09, 30.6], [-5.69, 5.7, 30.95], [-5.69, 5.7, 28.24], [-8.16, 5.09, 28.13], [-8.16, 5.09, 25.58], [-5.69, 5.7, 25.58], [-5.68, 5.7, 22.7], [-8.14, 5.07, 23.02], [-8.13, 5.0, 20.49], [-5.68, 5.72, 20.06]], "largest_force_eV_per_A": 0.058}, "run_times": ["structure search with the learned potential PET-MAD and D3 (200 atoms): 193 s on 16 vCPUs (Intel Xeon).", "r²SCAN+rVV10 relaxation of a slab in our DFT code, 5 runs (80 to 200 atoms): 27 to 1,338 s each on 16 vCPUs (AMD EPYC, Intel Xeon).", "r²SCAN+rVV10 single point of a slab in our DFT code, 5 runs (80 to 200 atoms): 27 to 621 s each on 16 vCPUs (AMD EPYC)."]}